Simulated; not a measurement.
{"material": "amorphous Ti₄₉B₃₁Ta₂₀", "family": "amorphous metals", "design": {"base": "Ti", "second": "Ta", "second_percent": 20, "third": "B", "third_percent": 31, "fourth": null, "fourth_percent": 0}, "nominal_atomic_percent": {"B": 31.0, "Ta": 20.0, "Ti": 49.0}, "method": "One cell of this glass, which learned potentials quenched from the melt and DFT then relaxed. One cell's values scatter about the glass's. So fast a quench leaves more disorder than a real glass has, and the composition may really crystallise or unmix. VASP then calculated the cells in r²SCAN at one k-point, without spin. A cell counts as relaxed if no force is over 0.15 eV/Å. For the moduli, our DFT code relaxed the atoms of this cell further, to a tolerance of 0.01 eV/Å, in r²SCAN at one k-point, at VASP's volume and with spin treated as in VASP. No atom moved by more than 0.04 Å. Our DFT code then relaxed the atoms again under each of six strains, at ±1%. A cell gives no moduli if an atom then moves by over 0.15 Å. One k-point is coarse for a metal, so a finer mesh could move the moduli either way. The moduli are Voigt's averages, an upper bound. Neighbours are counted within the mean of their solid-angle shells (but within 0.4 Å of the sum of their covalent radii for a pair of B or P with B, Si, P or Ge), and their means are over the atoms. The mean bond length averages each kind of bond's median. The formation energy is from the elements' crystals and molecules, whose runs had their own cutoff and k-meshes, with no correction.", "check_against_measurements": {"summary": "Against measurements on amorphous metals, this method's mean error, and its root-mean-square error in a change, were: density 3% high and 9% (31 cases); Young's modulus 9% low and 17% (58 cases, and 2 with no value). Over amorphous materials of all sorts, they were 1% high and 2% for 50 bond lengths, and 1% high and 13% for 53 coordination numbers. No formation energy or thermal conductivity was compared. Magnetisations were compared almost only for alloys rich in Fe, Co and Ni. The spins start parallel, so a dilute alloy can keep a moment here and really be no ferromagnet, as Co₄₅Y₅₅ did, with 0.12 T. Moduli for which DFT relaxed the atoms under strain, as here, weren't compared with measurements. In those that were, a learned potential proposed how the atoms shift, which relaxes them less fully, and so gives stiffer values. So this record's method is probably further below measured moduli, on average, than that comparison shows.", "properties": {"density": {"bar": "missed, with an error in a change of 9%, against a bar of 5.5% and 80% for predicting no change", "least_change_taken_as_resolved": "10%"}, "Young's modulus": {"bar": "unchecked", "least_change_taken_as_resolved": "22%"}}}, "atoms_in_the_cell": {"B": 30, "Ta": 20, "Ti": 48}, "density_g_per_cm3": 7.613, "youngs_modulus_gpa": 154.622, "mean_coordination": 11.429, "mean_bond_length_angstrom": 2.68, "formation_energy_ev_per_atom": -0.256, "bulk_modulus_gpa": 156.391, "shear_modulus_gpa": 57.901, "failures": [], "structure_from_the_learned_potential": {"cubic_cell_side_angstrom": 11.112, "positions_angstrom": {"B": [[2.311, 6.224, 4.91], [6.524, 3.699, 0.293], [2.305, 8.075, 0.276], [4.353, 5.456, 1.908], [3.72, 5.829, 6.115], [5.771, 4.5, 8.292], [2.121, 3.283, 3.421], [8.55, 3.342, 9.106], [6.727, 9.332, 7.746], [0.521, 3.561, 6.638], [5.181, 10.634, 2.15], [1.656, 5.133, 9.308], [4.811, 0.805, 10.48], [10.53, 8.967, 8.389], [10.449, 4.906, 6.588], [9.683, 8.966, 0.281], [6.9, 3.891, 9.551], [0.351, 0.842, 9.836], [11.023, 10.731, 8.639], [4.964, 4.136, 0.96], [5.525, 1.032, 6.376], [0.357, 0.208, 2.84], [4.903, 2.357, 5.486], [3.404, 1.532, 0.05], [2.382, 7.743, 4.016], [9.627, 3.111, 3.994], [3.767, 9.912, 7.725], [9.87, 8.665, 5.032], [8.265, 9.665, 0.853], [5.084, 8.872, 7.96]], "Ta": [[9.481, 2.797, 6.406], [5.84, 6.919, 7.11], [6.123, 10.102, 0.121], [10.245, 2.699, 10.879], [1.483, 9.539, 7.576], [8.525, 4.933, 10.925], [0.343, 4.57, 4.562], [2.714, 0.378, 9.23], [1.475, 9.213, 2.185], [1.001, 9.89, 4.778], [4.637, 3.527, 3.362], [9.894, 0.216, 0.826], [8.458, 8.235, 7.017], [3.222, 8.053, 6.315], [9.407, 1.238, 8.712], [3.036, 5.772, 11.043], [3.466, 10.332, 0.617], [4.641, 6.609, 4.109], [5.705, 4.534, 5.813], [9.652, 5.187, 2.459]], "Ti": [[3.298, 0.274, 5.994], [7.324, 1.706, 10.454], [10.851, 7.312, 6.643], [2.826, 3.34, 1.256], [6.725, 7.961, 9.533], [4.013, 2.563, 7.58], [3.698, 8.398, 9.6], [7.672, 0.221, 6.742], [6.831, 2.605, 7.598], [5.778, 5.705, 10.501], [0.719, 1.801, 4.853], [6.684, 5.233, 2.306], [0.079, 7.216, 3.83], [9.517, 0.809, 3.985], [8.214, 2.82, 1.95], [10.116, 10.514, 6.562], [4.468, 7.75, 1.341], [5.515, 0.522, 4.104], [2.813, 0.977, 3.029], [8.051, 5.391, 7.986], [0.888, 1.432, 7.459], [8.568, 4.993, 5.094], [5.548, 0.034, 8.481], [5.375, 1.778, 1.362], [3.761, 5.491, 8.385], [3.847, 9.481, 3.725], [2.159, 5.714, 2.64], [0.049, 7.256, 0.892], [0.144, 2.613, 2.4], [7.237, 2.434, 4.599], [10.617, 4.449, 8.725], [4.726, 3.083, 10.0], [8.116, 7.411, 1.008], [8.606, 9.897, 9.444], [2.845, 3.723, 5.48], [9.728, 9.261, 2.697], [0.485, 4.841, 0.219], [1.856, 3.0, 9.632], [0.638, 9.558, 10.476], [7.943, 7.265, 4.28], [7.92, 9.891, 4.687], [5.517, 9.572, 5.876], [1.263, 7.22, 9.233], [1.356, 0.88, 0.713], [9.637, 7.256, 9.6], [6.493, 8.845, 2.747], [1.536, 5.55, 7.028], [7.515, 0.204, 2.186]]}}, "structure_relaxed_by_dft": {"cubic_cell_side_angstrom": 11.083, "positions_angstrom": {"B": [[2.409, 6.179, 4.874], [6.483, 3.715, 0.259], [2.257, 8.068, 0.246], [4.331, 5.366, 1.976], [3.743, 5.766, 6.116], [5.842, 4.567, 8.297], [2.117, 3.229, 3.388], [8.516, 3.296, 9.044], [6.669, 9.275, 7.861], [0.582, 3.574, 6.645], [5.145, 10.687, 2.116], [1.62, 5.175, 9.279], [4.801, 0.856, 10.385], [10.434, 8.969, 8.381], [10.438, 4.896, 6.558], [9.66, 8.914, 0.327], [6.904, 3.889, 9.513], [0.345, 0.838, 9.787], [0.006, 10.692, 8.583], [4.945, 4.158, 0.931], [5.537, 1.026, 6.371], [0.399, 0.251, 2.802], [4.993, 2.415, 5.531], [3.378, 1.498, 0.025], [2.572, 7.639, 3.856], [9.601, 3.139, 3.95], [3.672, 9.826, 7.717], [9.747, 8.569, 4.997], [8.246, 9.575, 0.997], [5.02, 8.843, 7.906]], "Ta": [[9.437, 2.809, 6.419], [5.805, 6.887, 7.24], [6.255, 10.242, 0.094], [10.279, 2.674, 10.757], [1.427, 9.439, 7.447], [8.522, 4.834, 10.945], [0.369, 4.542, 4.541], [2.649, 0.321, 9.153], [1.576, 9.181, 2.204], [0.94, 9.998, 4.69], [4.651, 3.458, 3.359], [9.751, 0.234, 0.79], [8.353, 8.242, 7.006], [3.233, 7.994, 6.222], [9.362, 1.163, 8.695], [3.045, 5.772, 11.026], [3.561, 10.266, 0.532], [4.704, 6.515, 4.119], [5.753, 4.552, 5.883], [9.647, 5.226, 2.503]], "Ti": [[3.324, 0.242, 5.997], [7.291, 1.748, 10.408], [10.628, 7.229, 6.686], [2.806, 3.323, 1.208], [6.529, 8.033, 9.771], [3.835, 2.451, 7.541], [3.647, 8.291, 9.529], [7.649, 0.196, 6.774], [6.746, 2.589, 7.575], [5.765, 5.709, 10.351], [0.745, 1.811, 4.807], [6.68, 5.236, 2.284], [0.273, 7.228, 4.02], [9.535, 0.868, 3.984], [8.142, 2.805, 1.96], [10.085, 10.481, 6.501], [4.318, 7.676, 1.474], [5.441, 0.599, 4.077], [2.814, 0.907, 2.935], [8.095, 5.337, 7.936], [0.865, 1.424, 7.427], [8.551, 5.02, 5.047], [5.434, 11.077, 8.426], [5.325, 1.794, 1.314], [3.767, 5.396, 8.358], [3.938, 9.452, 3.718], [2.175, 5.635, 2.647], [0.062, 7.25, 0.938], [0.149, 2.636, 2.322], [7.265, 2.379, 4.688], [10.604, 4.477, 8.685], [4.684, 3.105, 9.943], [8.167, 7.339, 1.025], [8.516, 9.799, 9.505], [2.889, 3.738, 5.423], [9.76, 9.205, 2.73], [0.454, 4.91, 0.209], [1.832, 3.026, 9.572], [0.583, 9.566, 10.465], [7.856, 7.309, 4.285], [7.918, 9.937, 4.595], [5.599, 9.551, 5.873], [1.179, 7.248, 9.252], [1.349, 0.814, 0.703], [9.566, 7.23, 9.623], [6.5, 8.855, 2.554], [1.54, 5.653, 6.988], [7.471, 0.285, 2.276]]}}, "run_times": ["tight r²SCAN relaxation in our DFT code, 6 runs (98 to 102 atoms): 24 to 42 s each on 16 vCPUs (AMD EPYC).", "r²SCAN relaxations in our DFT code at a strain of each sign, 22 runs (98 to 102 atoms): 40 to 164 s each on 16 vCPUs (AMD EPYC, Intel Xeon)."]}